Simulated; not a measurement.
{"formula": "URhSn", "space_group": "P-62m", "property": "surface energy and work function", "of": {"face": "(1 0 -1 0)", "terminations": ["Sn, with Rh at 0.52 Å beneath it as cut", "URhSn, with Sn at 1.61 Å beneath it as cut"]}, "method": {"name": "r²SCAN on a slab", "program": "dft", "known_error": "In our r²SCAN tests on four faces of Fe and Ni, work functions were 0.25 to 1.0 eV too low, and Fe's mean surface energy matched measurement; other magnets' are untested."}, "notes": ["The slab was started in the crystal's magnetic order, and no other was tried at the face.", "Its f electrons can settle in other orbitals than the crystal's, which isn't checked directly. In our tests that moved a metal's surface energy by about 0.1 J/m², and made an oxide's far too high.", "The surface stress is rough: in our test on one face of a metal, it went from 0.8 to 1.9 N/m with the mesh and the thickness.", "The moments are sizes, for each element's outermost atoms, however deep those lie. Each is within a sphere whose radius is about 0.4 of its atom's shortest bond, so a change in that bond at the face changes the value by that alone.", "The cut breaks 13.3 U–Sn (3.36 to 3.37 Å), 10.0 Rh–Sn (2.76 to 2.81 Å), 10.0 U–Rh (3.01 to 3.06 Å) and 6.7 Sn–Sn (3.22 Å) bonds per nm², for the two new faces together.", "The slab's two sides differ, so its energy and stress are their means, and any pair of numbers is in the order of the terminations.", "The slab is bare and stoichiometric. A learned potential (PET-OMat) chose its cut and starting positions, from which r²SCAN relaxed it, with its middle held. A reconstruction may have been missed, and no other thickness was tried.", "The values leave out spin–orbit coupling.", "The remaining notes are on the crystal's structure and ground state.", "A partly filled 5f shell has several states in r²SCAN, and a calculation can end in one that is up to 0.1 eV per atom above the lowest, with another gap and another ranking of the magnetic orders. In our tests, r²SCAN's volumes for metals with moments on uranium ran from 4% too small to 7% too large.", "DFT can miss strong correlation in the 5f bands of uranium, so the real states at the Fermi level may be quite different.", "r²SCAN can give a metal moments that are too large, or that the real one lacks, and can choose the wrong order."], "caution": "Some of these results are doubtful; see the notes after them.", "structure": {"cell": {"a": 7.388, "c": 4.072}, "sites": [["U", "3f", 0.4153, 0, 0], ["Rh", "1a", 0, 0, 0], ["Rh", "2d", "1/3", "2/3", 0.5], ["Sn", "3g", 0.7487, 0, 0.5]], "relaxed_in": "r²SCAN", "starting_structure": "a calculated one from the Materials Project", "slab": {"atoms": 36, "thickness_A": 12.8, "surface_cell": {"a": 8.14, "b": 8.43, "gamma": 61.1}}}, "values": {"mean_surface_energy_J_per_m2": 1.24, "work_function_eV": [4.36, 3.61], "mean_tensile_surface_stress_averaged_over_directions_N_per_m": 1.2, "outer_atoms_move_out_from_slab_middle_A": [{"Sn": 0.12}, {"U": -0.15, "Sn": 0.25, "Rh": -0.48}], "moment_within_spheres_of_topmost_atoms_μB": [{"U": 2.66}, {"U": 2.52}], "their_moment_within_spheres_in_the_crystal_μB": [{"U": 2.31}, {"U": 2.31}]}, "ground_state": {"method": "r²SCAN", "program": "dft", "energy_above_hull_meV_per_atom": 0, "magnetic_order": "antiferromagnetic", "kind_of_order_is_decided_in_this_method": false}, "notes_on_the_results": {"notes": ["Those differ slightly, which adds to the error of any difference between the runs, and can by itself fail a check.", "The remaining notes are on the crystal's structure and ground state.", "Learned potentials relaxed some other structures of this formula and put them higher, and DFT didn't calculate them, so one may still be lower.", "The ground state's moments on uranium are the spins alone, without the orbital moments that spin–orbit coupling brings. The real moments on uranium, and their order, may be quite different, and in many such metals they vanish.", "The magnetic order is undecided, since the lowest states are too close to rank with confidence.", "In its magnetic order, a distortion strains the crystal by up to 0.2%, which is averaged out in the structure that is given."]}, "run_times": {"this_property": ["The learned potential PET-OMat, first guess at the structure, which DFT may not use (18 atoms): 13 s on 4 vCPUs (Intel Xeon).", "The learned potential PET-OMat, screening and relaxations of candidate slabs, 3 runs (at most 96 atoms): from 54 s (1 face) to 3.4 min (9 faces) on 16 vCPUs (AMD EPYC), summing to 6.1 min.", "r²SCAN relaxation in a fixed cell, 2 runs (36 atoms, 25 k-points, spin-polarised, cell with vacuum, 7 steps): 7.5 to 11 min each on 16 vCPUs (AMD EPYC).", "r²SCAN single point, 4 runs (spin-polarised): from 4.4 min to 11 min (both of those: 36 atoms, 49 k-points, cell with vacuum) on 16 vCPUs (AMD EPYC), summing to 32 min.", "r²SCAN relaxation in a fixed cell, with its SCF unconverged, 3 runs (spin-polarised, cell with vacuum): from 21 min (36 atoms, 25 k-points) to 3.9 h (54 atoms, 15 k-points, 3 steps) on 16 vCPUs (AMD EPYC), summing to 6.4 h.", "r²SCAN relaxation in a fixed cell (36 atoms, 25 k-points, spin-polarised, cell with vacuum, 11 steps): 3.7 h on 32 vCPUs (AMD EPYC).", "r²SCAN single point, with its SCF unconverged (36 atoms, 49 k-points, spin-polarised, cell with vacuum): 48 min on 16 vCPUs (AMD EPYC).", "r²SCAN single point (36 atoms, 49 k-points, spin-polarised, cell with vacuum): 69 min on 32 vCPUs (Intel Xeon).", "r²SCAN relaxation in a fixed cell, out of memory (54 atoms, 15 k-points, spin-polarised, cell with vacuum): 6 s on 32 vCPUs (AMD EPYC).", "Together these used 287 vCPU-hours.", "These runs were for 4 cuts of its faces together."]}}